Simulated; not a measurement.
{"pair": "H–C", "atomic_numbers": [1, 6], "series": ["Short-range repulsion between H and another atom", "Short-range repulsion between C and another atom"], "about": "The energy of two neutral atoms as they're pushed together, over that of the separate atoms in the same method. It sets how an ion scatters and slows in plasma etching, sputtering and implantation. Each value is that of the lowest electronic state found with the nuclei at rest. A real collision can be too fast to stay in that state, and can eject electrons, and in a solid the neighbours change the last few eV.", "method": "All-electron calculations in PySCF, spin-unrestricted, with scalar relativity (spin-free X2C), Gaussian nuclei, density fitting and no spin–orbit coupling. The basis is Dyall's uncontracted all-electron triple-zeta one, to which we added even-tempered diffuse functions, and d and f functions in its gaps. It has no counterpoise correction. Of the functionals, r²SCAN is the main one, and only ωB97M-V has a term for dispersion.", "search": "At each distance r²SCAN searched the spins and the numbers of filled σ, π, δ and φ orbitals, in the like double-zeta basis, with real orbitals and the symmetry C2v. It moved one electron at a time, tried the neighbouring distances' configurations and orbitals, and tried opposite spins on the two atoms. The other methods ranked up to twelve of its configurations within 2 eV of its lowest, in that basis. Its own lowest few and each of theirs were then run in the triple-zeta basis, where each method gives its lowest. They all start from r²SCAN's orbitals, so they can miss a state that it puts higher or lacks, as where Hartree–Fock would part the two spins further, or slide into another of the same symmetry. No solution's stability was tested, so one may be a saddle point, and too high. For each free atom, up to eight within 2 eV were run in every method. A d-block atom was also run from every high-spin filling of its s and d orbitals, and of their hybrids. Under about 100 eV, Hartree–Fock then made a like search of its own for the pair, and gives the lower of its two results. MP2 and CCSD(T) weren't run on that search's states.", "correlated_methods": "CCSD(T) is unrestricted MP2 in the triple-zeta basis, plus the difference between CCSD(T) and MP2 in the double-zeta one, without its highest empty orbitals. For the pair it's the lowest over the configurations that are lowest in r²SCAN, ωB97M-V or MP2. A run with an amplitude over 0.6 has broken down, and isn't counted, for the pair or for an atom. CCSD(T) also needs the same Hartree–Fock determinant in both bases. So under 100 eV it isn't given where a jump in the difference between their MP2 correlation energies suggests otherwise, as at about 0.2% of points. MP2 and CCSD(T) correlate all 7 electrons.", "formulas": "ZBL, Kr–C and Molière aren't calculations of this pair. They're the general screened Coulomb formulas that simulators of sputtering and implantation use, with the last two on Firsov's screening length, as in SDTrimSP's manual (Mutzke et al., report IPP 2019-02).", "numerical_checks": "A sample of 89 pairs was searched again, about twice as widely. Atoms with open d shells are the hardest to search, and there is one such atom in 39 of those pairs, and two in 14. Of the sample's 1845 distances, the second search was over 0.05 eV lower at 5 (at worst by 0.08 eV, for Mg–La at 2.2 Å, or 4% of its energy of 2.11 eV), and the first at 4 (at worst by 0.12 eV, for Br–Zr at 2 Å, or 7.1% of its energy of -1.67 eV). At 24 test geometries of 12 pairs, a much finer grid, exact integrals on the same density, and dropping fewer nearly dependent functions each moved r²SCAN's repulsion by at most 0.004 eV, and at most 0.7%.", "lab_check": "This sort of pair hasn't been checked against measurements, which we have only for pairs of noble gases. Pairs of noble gases missed our check against 26 curves of 14 pairs, which were fitted to the scattering of fast beams between 1954 and 1974, and mostly come from one review (Leonas, Sov. Phys. Usp. 15, 266 (1973)). At the middles of those curves, from 0.4 to 78 eV, r²SCAN's closest approach is off by a mean 5.4% (the mark was 5%, the signed mean is +3.7% and the worst 13%), CCSD(T)'s by 5.4% and the ZBL formula's by 9.7%. In its changes between pairs, of a mean 0.61 Å, r²SCAN is off by 21% (the mark was a third), with the right sign in 219 of the 222 over 0.1 Å.", "free_atoms_in_r²SCAN": {"H": {"spin": 1, "highest_filled_level_eV": -8.03}, "C": {"spin": 2, "highest_filled_level_eV": -6.57}}, "energies_eV": [{"distance_Å": 0.05, "r²SCAN": 1333.6, "LDA": 1334.6, "PBE0": 1333.9, "ωB97M-V": 1333.5, "Hartree–Fock": 1334.5, "MP2": 1333.6, "CCSD(T)": 1333.8, "ZBL": 1298.5, "Kr–C": 1372.4, "Molière": 1311.7}, {"distance_Å": 0.07, "r²SCAN": 867.3, "LDA": 868.0, "PBE0": 867.6, "ωB97M-V": 867.2, "Hartree–Fock": 868.2, "MP2": 867.3, "CCSD(T)": 867.5, "ZBL": 839.1, "Kr–C": 900.1, "Molière": 856.7}, {"distance_Å": 0.1, "r²SCAN": 535.3, "LDA": 535.6, "PBE0": 535.6, "ωB97M-V": 535.3, "Hartree–Fock": 536.3, "MP2": 535.4, "CCSD(T)": 535.5, "ZBL": 511.1, "Kr–C": 558.0, "Molière": 530.7}, {"distance_Å": 0.125, "r²SCAN": 390.1, "LDA": 390.1, "PBE0": 390.4, "ωB97M-V": 390.2, "Hartree–Fock": 391.1, "MP2": 390.2, "CCSD(T)": 390.3, "ZBL": 367.1, "Kr–C": 405.7, "Molière": 386.3}, {"distance_Å": 0.15, "r²SCAN": 298.2, "LDA": 298.1, "PBE0": 298.5, "ωB97M-V": 298.5, "Hartree–Fock": 299.3, "MP2": 298.4, "CCSD(T)": 298.6, "ZBL": 276.3, "Kr–C": 308.6, "Molière": 294.4}, {"distance_Å": 0.2, "r²SCAN": 189.9, "LDA": 189.8, "PBE0": 190.3, "ωB97M-V": 190.1, "Hartree–Fock": 191.1, "MP2": 190.3, "CCSD(T)": 190.4, "ZBL": 171.2, "Kr–C": 195.3, "Molière": 186.8}, {"distance_Å": 0.25, "r²SCAN": 128.6, "LDA": 128.2, "PBE0": 128.8, "ωB97M-V": 128.5, "Hartree–Fock": 129.7, "MP2": 129.0, "CCSD(T)": 128.9, "ZBL": 114.6, "Kr–C": 133.6, "Molière": 128.0}, {"distance_Å": 0.3, "r²SCAN": 89.52, "LDA": 89.16, "PBE0": 89.63, "ωB97M-V": 89.37, "Hartree–Fock": 90.46, "MP2": 89.81, "CCSD(T)": 89.74, "ZBL": 80.7, "Kr–C": 96.27, "Molière": 92.42}, {"distance_Å": 0.35, "r²SCAN": 63.01, "LDA": 62.75, "PBE0": 63.14, "ωB97M-V": 62.87, "Hartree–Fock": 63.83, "MP2": 63.28, "CCSD(T)": 63.22, "ZBL": 58.88, "Kr–C": 71.96, "Molière": 69.33}, {"distance_Å": 0.4, "r²SCAN": 44.41, "LDA": 44.24, "PBE0": 44.58, "ωB97M-V": 44.3, "Hartree–Fock": 45.13, "MP2": 44.68, "CCSD(T)": 44.62, "ZBL": 44.14, "Kr–C": 55.29, "Molière": 53.58}, {"distance_Å": 0.45, "r²SCAN": 31.12, "LDA": 31.01, "PBE0": 31.3, "ωB97M-V": 31.03, "Hartree–Fock": 31.76, "MP2": 31.37, "CCSD(T)": 31.32, "ZBL": 33.81, "Kr–C": 43.4, "Molière": 42.41}, {"distance_Å": 0.5, "r²SCAN": 21.49, "LDA": 21.42, "PBE0": 21.68, "ωB97M-V": 21.42, "Hartree–Fock": 22.07, "MP2": 21.74, "CCSD(T)": 21.68, "ZBL": 26.36, "Kr–C": 34.65, "Molière": 34.22}, {"distance_Å": 0.6, "r²SCAN": 9.322, "LDA": 9.253, "PBE0": 9.491, "ωB97M-V": 9.268, "Hartree–Fock": 9.831, "MP2": 9.538, "CCSD(T)": 9.485, "ZBL": 16.72, "Kr–C": 22.98, "Molière": 23.34}, {"distance_Å": 0.7, "r²SCAN": 2.785, "LDA": 2.64, "PBE0": 2.889, "ωB97M-V": 2.71, "Hartree–Fock": 3.267, "MP2": 2.946, "CCSD(T)": 2.886, "ZBL": 11.1, "Kr–C": 15.85, "Molière": 16.66}, {"distance_Å": 0.8, "r²SCAN": -0.672, "LDA": -0.936, "PBE0": -0.659, "ωB97M-V": -0.797, "Hartree–Fock": -0.185, "MP2": -0.583, "CCSD(T)": -0.655, "ZBL": 7.635, "Kr–C": 11.27, "Molière": 12.29}, {"distance_Å": 0.9, "r²SCAN": -2.426, "LDA": -2.798, "PBE0": -2.484, "ωB97M-V": -2.588, "Hartree–Fock": -1.877, "MP2": -2.381, "CCSD(T)": -2.471, "ZBL": 5.399, "Kr–C": 8.209, "Molière": 9.288}], "closest_approach": {"about": "The turning point of a head-on collision with that energy in the centre-of-mass frame, by interpolating each method's energies.", "values": [{"energy_eV": 1, "distance_Å": {"r²SCAN": 0.743, "LDA": 0.738, "PBE0": 0.745, "ωB97M-V": 0.741, "Hartree–Fock": 0.757, "MP2": 0.747, "CCSD(T)": 0.745, "ZBL": 1.488, "Kr–C": 1.742, "Molière": 1.895}, "formulas'_errors_in_%_of_r²SCAN's_distance": {"ZBL": 100.1, "Kr–C": 134.3, "Molière": 154.9}, "of_the_methods_but_Hartree–Fock": {"spread_in_%_of_r²SCAN's_distance": 1.2, "against_ZBL": "all stop the atoms closer together"}}, {"energy_eV": 3, "distance_Å": {"r²SCAN": 0.695, "LDA": 0.693, "PBE0": 0.698, "ωB97M-V": 0.694, "Hartree–Fock": 0.706, "MP2": 0.699, "CCSD(T)": 0.698, "ZBL": 1.086, "Kr–C": 1.264, "Molière": 1.369}, "formulas'_errors_in_%_of_r²SCAN's_distance": {"ZBL": 56.2, "Kr–C": 81.7, "Molière": 96.8}, "of_the_methods_but_Hartree–Fock": {"spread_in_%_of_r²SCAN's_distance": 0.9, "against_ZBL": "all stop the atoms closer together"}}, {"energy_eV": 10, "distance_Å": {"r²SCAN": 0.592, "LDA": 0.592, "PBE0": 0.594, "ωB97M-V": 0.592, "Hartree–Fock": 0.598, "MP2": 0.595, "CCSD(T)": 0.594, "ZBL": 0.727, "Kr–C": 0.837, "Molière": 0.873}, "formulas'_errors_in_%_of_r²SCAN's_distance": {"ZBL": 22.7, "Kr–C": 41.3, "Molière": 47.3}, "of_the_methods_but_Hartree–Fock": {"spread_in_%_of_r²SCAN's_distance": 0.5, "against_ZBL": "all stop the atoms closer together"}}, {"energy_eV": 30, "distance_Å": {"r²SCAN": 0.4551, "LDA": 0.4546, "PBE0": 0.4559, "ωB97M-V": 0.4547, "Hartree–Fock": 0.458, "MP2": 0.4562, "CCSD(T)": 0.456, "ZBL": 0.4736, "Kr–C": 0.534, "Molière": 0.533}, "formulas'_errors_in_%_of_r²SCAN's_distance": {"ZBL": 4.1, "Kr–C": 17.3, "Molière": 17.1}, "of_the_methods_but_Hartree–Fock": {"spread_in_%_of_r²SCAN's_distance": 0.4, "against_ZBL": "all stop the atoms closer together"}}, {"energy_eV": 100, "distance_Å": {"r²SCAN": 0.2845, "LDA": 0.2839, "PBE0": 0.2846, "ωB97M-V": 0.2843, "Hartree–Fock": 0.2858, "MP2": 0.2849, "CCSD(T)": 0.2848, "ZBL": 0.2687, "Kr–C": 0.2939, "Molière": 0.2873}, "formulas'_errors_in_%_of_r²SCAN's_distance": {"ZBL": -5.5, "Kr–C": 3.3, "Molière": 1.0}, "of_the_methods_but_Hartree–Fock": {"spread_in_%_of_r²SCAN's_distance": 0.3, "against_ZBL": "all stop the atoms farther apart"}}, {"energy_eV": 300, "distance_Å": {"r²SCAN": 0.1494, "LDA": 0.1494, "PBE0": 0.1495, "ωB97M-V": 0.1495, "Hartree–Fock": 0.1498, "MP2": 0.1495, "CCSD(T)": 0.1495, "ZBL": 0.1424, "Kr–C": 0.1528, "Molière": 0.1482}, "formulas'_errors_in_%_of_r²SCAN's_distance": {"ZBL": -4.7, "Kr–C": 2.3, "Molière": -0.8}, "of_the_methods_but_Hartree–Fock": {"spread_in_%_of_r²SCAN's_distance": 0.1, "against_ZBL": "all stop the atoms farther apart"}}, {"energy_eV": 1000, "distance_Å": {"r²SCAN": 0.0628, "LDA": 0.0628, "PBE0": 0.0628, "ωB97M-V": 0.0627, "Hartree–Fock": 0.0628, "MP2": 0.0628, "CCSD(T)": 0.0628, "ZBL": 0.0613, "Kr–C": 0.0645, "Molière": 0.0621}, "formulas'_errors_in_%_of_r²SCAN's_distance": {"ZBL": -2.3, "Kr–C": 2.8, "Molière": -1.1}, "of_the_methods_but_Hartree–Fock": {"spread_in_%_of_r²SCAN's_distance": 0.1, "against_ZBL": "all stop the atoms farther apart"}}]}, "momentum_transfer_cross_section": {"about": "The classical scattering integral of 1 − cos θ over the impact area, at that energy in the centre-of-mass frame, by our own quadrature. A calculated curve counts only where it's positive, so the pair's attraction is left out. The nuclear stopping is the energy that the moving atom loses to one at rest, integrated over the impact area, and so is that area times half its loss in a head-on collision. It's for the elements' mean masses, and leaves out electronic stopping.", "values": [{"energy_eV": 100, "area_Å²": {"r²SCAN": 0.373, "LDA": 0.372, "PBE0": 0.374, "ωB97M-V": 0.373, "Hartree–Fock": 0.377, "MP2": 0.375, "CCSD(T)": 0.374, "ZBL": 0.351, "Kr–C": 0.433, "Molière": 0.423}, "formulas'_errors_in_%_of_r²SCAN's_area": {"ZBL": -5.8, "Kr–C": 16.1, "Molière": 13.3}, "nuclear_stopping": {"H on C": {"energy_in_the_laboratory_eV": 108, "eV_Å²": {"r²SCAN": 5.78, "ZBL": 5.44}}, "C on H": {"energy_in_the_laboratory_eV": 1292, "eV_Å²": {"r²SCAN": 68.9, "ZBL": 64.8}}}}, {"energy_eV": 300, "area_Å²": {"r²SCAN": 0.128, "LDA": 0.128, "PBE0": 0.128, "ωB97M-V": 0.128, "Hartree–Fock": 0.129, "MP2": 0.128, "CCSD(T)": 0.128, "ZBL": 0.113, "Kr–C": 0.134, "Molière": 0.127}, "formulas'_errors_in_%_of_r²SCAN's_area": {"ZBL": -11.5, "Kr–C": 4.4, "Molière": -0.5}, "nuclear_stopping": {"H on C": {"energy_in_the_laboratory_eV": 325, "eV_Å²": {"r²SCAN": 5.94, "ZBL": 5.26}}, "C on H": {"energy_in_the_laboratory_eV": 3875, "eV_Å²": {"r²SCAN": 70.8, "ZBL": 62.6}}}}, {"energy_eV": 1000, "area_Å²": {"r²SCAN": 0.0279, "LDA": 0.0279, "PBE0": 0.0279, "ωB97M-V": 0.0279, "Hartree–Fock": 0.028, "MP2": 0.0279, "CCSD(T)": 0.0279, "ZBL": 0.0256, "Kr–C": 0.0292, "Molière": 0.0273}, "formulas'_errors_in_%_of_r²SCAN's_area": {"ZBL": -8.2, "Kr–C": 4.8, "Molière": -1.9}, "nuclear_stopping": {"H on C": {"energy_in_the_laboratory_eV": 1084, "eV_Å²": {"r²SCAN": 4.32, "ZBL": 3.96}}, "C on H": {"energy_in_the_laboratory_eV": 12916, "eV_Å²": {"r²SCAN": 51.4, "ZBL": 47.2}}}}]}, "electronic_states": {"about": "In r²SCAN. The screening is the energy as a share of the bare nuclei's repulsion. The spin is the excess of electrons with one spin over those with the other, or 2S. Where S² is well over S(S + 1), the determinant mixes several spin states, and its spin needn't be the true ground state's. Other methods' spins are given where their lowest configuration's differs. A dipole is positive if the second atom's end is. The next configuration's energy is over the lowest's, and is given only where one that was run lies within 1 eV. It has to differ in its numbers of σ, π, δ or φ electrons, or of doubly filled orbitals.", "values": [{"distance_Å": 0.05, "screening": 0.772, "electrons": "5 σ, 2 π", "spin": 3, "S²": 3.76, "highest_filled_level_eV": -9.03, "dipole_D": 0.01, "starts_tried": 6}, {"distance_Å": 0.07, "screening": 0.703, "electrons": "5 σ, 2 π", "spin": 3, "S²": 3.76, "highest_filled_level_eV": -9.08, "dipole_D": 0.04, "starts_tried": 7}, {"distance_Å": 0.1, "screening": 0.62, "electrons": "5 σ, 2 π", "spin": 3, "S²": 3.76, "highest_filled_level_eV": -9.06, "dipole_D": 0.13, "starts_tried": 7}, {"distance_Å": 0.125, "screening": 0.564, "electrons": "5 σ, 2 π", "spin": 3, "S²": 3.76, "highest_filled_level_eV": -8.96, "dipole_D": 0.26, "starts_tried": 7}, {"distance_Å": 0.15, "screening": 0.518, "electrons": "5 σ, 2 π", "spin": 3, "S²": 3.76, "highest_filled_level_eV": -8.78, "dipole_D": 0.4, "next_configuration_eV": 0.99, "starts_tried": 7}, {"distance_Å": 0.2, "screening": 0.44, "electrons": "5 σ, 2 π", "spin": 3, "S²": 3.75, "highest_filled_level_eV": -8.29, "dipole_D": 0.53, "spin_in_other_methods": {"ωB97M-V": 1, "CCSD(T)": 1}, "next_configuration_eV": 0.33, "starts_tried": 9}, {"distance_Å": 0.25, "screening": 0.372, "electrons": "5 σ, 2 π", "spin": 3, "S²": 3.75, "highest_filled_level_eV": -7.84, "dipole_D": 0.43, "spin_in_other_methods": {"LDA": 1, "PBE0": 1, "ωB97M-V": 1, "MP2": 1, "CCSD(T)": 1}, "next_configuration_eV": 0.11, "starts_tried": 9}, {"distance_Å": 0.3, "screening": 0.311, "electrons": "5 σ, 2 π", "spin": 3, "S²": 3.75, "highest_filled_level_eV": -7.51, "dipole_D": 0.27, "spin_in_other_methods": {"LDA": 1, "PBE0": 1, "ωB97M-V": 1, "MP2": 1, "CCSD(T)": 1}, "next_configuration_eV": 0.08, "starts_tried": 9}, {"distance_Å": 0.35, "screening": 0.255, "electrons": "5 σ, 2 π", "spin": 3, "S²": 3.75, "highest_filled_level_eV": -7.28, "dipole_D": 0.14, "spin_in_other_methods": {"LDA": 1, "PBE0": 1, "ωB97M-V": 1, "MP2": 1, "CCSD(T)": 1}, "next_configuration_eV": 0.1, "starts_tried": 9}, {"distance_Å": 0.4, "screening": 0.206, "electrons": "5 σ, 2 π", "spin": 3, "S²": 3.75, "highest_filled_level_eV": -7.13, "dipole_D": 0.03, "spin_in_other_methods": {"LDA": 1, "PBE0": 1, "ωB97M-V": 1, "MP2": 1, "CCSD(T)": 1}, "next_configuration_eV": 0.14, "starts_tried": 9}, {"distance_Å": 0.45, "screening": 0.162, "electrons": "5 σ, 2 π", "spin": 3, "S²": 3.75, "highest_filled_level_eV": -7.02, "dipole_D": -0.05, "spin_in_other_methods": {"LDA": 1, "PBE0": 1, "ωB97M-V": 1, "MP2": 1, "CCSD(T)": 1}, "next_configuration_eV": 0.17, "starts_tried": 9}, {"distance_Å": 0.5, "screening": 0.124, "electrons": "5 σ, 2 π", "spin": 3, "S²": 3.75, "highest_filled_level_eV": -6.95, "dipole_D": -0.11, "spin_in_other_methods": {"LDA": 1, "PBE0": 1, "ωB97M-V": 1, "MP2": 1, "CCSD(T)": 1}, "next_configuration_eV": 0.19, "starts_tried": 9}, {"distance_Å": 0.6, "screening": 0.0647, "electrons": "5 σ, 2 π", "spin": 3, "S²": 3.75, "highest_filled_level_eV": -6.84, "dipole_D": -0.2, "spin_in_other_methods": {"LDA": 1, "PBE0": 1, "ωB97M-V": 1, "MP2": 1, "CCSD(T)": 1}, "next_configuration_eV": 0.18, "starts_tried": 9}, {"distance_Å": 0.7, "screening": 0.0226, "electrons": "5 σ, 2 π", "spin": 3, "S²": 3.75, "highest_filled_level_eV": -6.76, "dipole_D": -0.28, "spin_in_other_methods": {"LDA": 1, "PBE0": 1, "ωB97M-V": 1, "MP2": 1, "CCSD(T)": 1}, "next_configuration_eV": 0.14, "starts_tried": 9}, {"distance_Å": 0.8, "screening": -0.00623, "electrons": "5 σ, 2 π", "spin": 3, "S²": 3.75, "highest_filled_level_eV": -6.7, "dipole_D": -0.36, "spin_in_other_methods": {"LDA": 1, "PBE0": 1, "ωB97M-V": 1, "MP2": 1, "CCSD(T)": 1}, "next_configuration_eV": 0.06, "starts_tried": 9}, {"distance_Å": 0.9, "screening": -0.0253, "electrons": "6 σ, 1 π", "spin": 1, "S²": 0.76, "highest_filled_level_eV": -6.45, "dipole_D": -1.81, "spin_in_other_methods": {"Hartree–Fock": 3}, "next_configuration_eV": 0.04, "starts_tried": 8}]}, "convergence_with_the_basis": [{"distance_Å": 0.05, "r²SCAN_eV": {"double_zeta": 1333.8, "triple_zeta": 1333.6, "quadruple_zeta": 1333.6}, "triple_over_quadruple_in_%": 0.0}, {"distance_Å": 0.15, "r²SCAN_eV": {"double_zeta": 298.4, "triple_zeta": 298.2, "quadruple_zeta": 298.2}, "triple_over_quadruple_in_%": 0.0}, {"distance_Å": 0.45, "r²SCAN_eV": {"double_zeta": 31.27, "triple_zeta": 31.12, "quadruple_zeta": 31.09}, "triple_over_quadruple_in_%": 0.1}, {"distance_Å": 0.7, "r²SCAN_eV": {"double_zeta": 2.911, "triple_zeta": 2.785, "quadruple_zeta": 2.766}, "triple_over_quadruple_in_%": 0.7}], "against_VASP": {"about": "How close VASP's PAW files can come. These are other runs than those above: r²SCAN without spin and with Fermi smearing of 0.3 eV, for the pair and its atoms, so that both codes treat spin and occupations alike. The values are free energies. VASP had its PBE-made files, a cubic box of 11 Å and the stated cutoff. Its error is against PySCF with all electrons, and includes those of its frozen cores, its overlapping spheres, its cutoff and its box, and that of PySCF's basis. The box's reached 3.5% in tests with Cs, at 3 eV. VASP's error is given as a percentage only where the all-electron repulsion is over 3 eV. A null is a run that didn't converge or finish, as VASP's may not where its spheres overlap far.", "values": [{"distance_Å": 0.2, "all_electrons_eV": 188.8, "VASP_eV": {"H and C at 400 eV": 186.9, "H_h_GW and C_h_GW at 900 eV": 181.5}, "error_in_%": {"H and C at 400 eV": -1.0, "H_h_GW and C_h_GW at 900 eV": -3.9}}, {"distance_Å": 0.25, "all_electrons_eV": 127.2, "VASP_eV": {"H and C at 400 eV": 129.2, "H_h_GW and C_h_GW at 900 eV": 123.8}, "error_in_%": {"H and C at 400 eV": 1.6, "H_h_GW and C_h_GW at 900 eV": -2.7}}, {"distance_Å": 0.3, "all_electrons_eV": 88.06, "VASP_eV": {"H and C at 400 eV": 91.16, "H_h_GW and C_h_GW at 900 eV": 86.28}, "error_in_%": {"H and C at 400 eV": 3.5, "H_h_GW and C_h_GW at 900 eV": -2.0}}, {"distance_Å": 0.35, "all_electrons_eV": 61.57, "VASP_eV": {"H and C at 400 eV": 64.58, "H_h_GW and C_h_GW at 900 eV": 60.61}, "error_in_%": {"H and C at 400 eV": 4.9, "H_h_GW and C_h_GW at 900 eV": -1.6}}, {"distance_Å": 0.4, "all_electrons_eV": 43.01, "VASP_eV": {"H and C at 400 eV": 45.46, "H_h_GW and C_h_GW at 900 eV": 42.48}, "error_in_%": {"H and C at 400 eV": 5.7, "H_h_GW and C_h_GW at 900 eV": -1.2}}, {"distance_Å": 0.45, "all_electrons_eV": 29.73, "VASP_eV": {"H and C at 400 eV": 31.5, "H_h_GW and C_h_GW at 900 eV": 29.44}, "error_in_%": {"H and C at 400 eV": 5.9, "H_h_GW and C_h_GW at 900 eV": -1.0}}, {"distance_Å": 0.5, "all_electrons_eV": 20.12, "VASP_eV": {"H and C at 400 eV": 21.28, "H_h_GW and C_h_GW at 900 eV": 19.95}, "error_in_%": {"H and C at 400 eV": 5.8, "H_h_GW and C_h_GW at 900 eV": -0.8}}, {"distance_Å": 0.6, "all_electrons_eV": 7.935, "VASP_eV": {"H and C at 400 eV": 8.335, "H_h_GW and C_h_GW at 900 eV": 7.87}, "error_in_%": {"H and C at 400 eV": 5.0, "H_h_GW and C_h_GW at 900 eV": -0.8}}, {"distance_Å": 0.7, "all_electrons_eV": 1.343, "VASP_eV": {"H and C at 400 eV": 1.461, "H_h_GW and C_h_GW at 900 eV": 1.311}}, {"distance_Å": 0.8, "all_electrons_eV": -2.198, "VASP_eV": {"H and C at 400 eV": -2.16, "H_h_GW and C_h_GW at 900 eV": -2.217}}, {"distance_Å": 0.9, "all_electrons_eV": -4.02, "VASP_eV": {"H and C at 400 eV": -3.996, "H_h_GW and C_h_GW at 900 eV": -4.029}}, {"distance_Å": 1.0, "all_electrons_eV": -4.857, "VASP_eV": {"H and C at 400 eV": -4.838, "H_h_GW and C_h_GW at 900 eV": -4.86}}, {"distance_Å": 1.1, "all_electrons_eV": -5.128, "VASP_eV": {"H and C at 400 eV": -5.117, "H_h_GW and C_h_GW at 900 eV": -5.128}}]}, "run_times": ["a free atom's levels in PySCF, in r²SCAN and then Hartree–Fock, to choose its frozen core, 2 runs (1 atoms): 2 s each on 16 vCPUs (AMD EPYC).", "all-electron runs of a free atom in PySCF: a search of its configurations in r²SCAN, and then LDA, PBE0, ωB97M-V, Hartree–Fock, MP2 and CCSD(T), 2 runs (1 atoms): 6 to 9 s each on 16 vCPUs (AMD EPYC).", "all-electron runs of the pair at each distance in PySCF: a search of its configurations in r²SCAN, and then LDA, PBE0, ωB97M-V, Hartree–Fock, MP2 and CCSD(T) (2 atoms): 64 s on 16 vCPUs (Intel Xeon).", "a search of the pair's configurations, in all-electron Hartree–Fock in PySCF (2 atoms): 9 s on 16 vCPUs (AMD EPYC).", "all-electron r²SCAN single points without spin in PySCF, of the pair and its atoms (2 atoms): 9 s on 16 vCPUs (AMD EPYC)."]}